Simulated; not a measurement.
{"film": "amorphous In–Ga–Zn oxide (In:Ga:Zn = 5:1:6)", "defect": "an oxygen vacancy", "series": "Oxygen vacancies in amorphous In–Ga–Zn oxide (In:Ga:Zn = 5:1:6), from site to site", "method": "Plane-wave PAW DFT in our DFT code, at the one k-point (¼, ¼, ¼) and at the film's own fixed lattice. r²SCAN found the structures, with the middle of a smooth cutoff at 330 eV in the searches and then at 540 eV. HSE06, DD-PBE0 and HISS are single points at those structures, at 510 eV. DD-PBE0 has 1/ε∞ = 0.256 of exact exchange, by the film's calculated ε∞, and HISS is a double range-separated hybrid. An even number of electrons was relaxed without spin, and then tested for a lower magnetic state in r²SCAN, but in the hybrids only at saddles with a narrow gap. \"HSE06, relaxed\" is no single point, but has each structure converged again in HSE06. At each charge DFT relaxed starting structures about the site, and for a full shell that stayed there a learned potential proposed more. The lowest form at the site was taken, which needn't be the lowest in the cell. Where hops were searched, it then settled, step by step, into any lower minimum that it reaches with its electrons kept, either over less than 0.2 eV or, if that minimum is no hop away, by a way no higher than its lowest hop. Values are for the settled form unless they say otherwise. A vacancy lies at that O site of the perfect film which is left over when all O are matched to those by the least movement, so it can move while trapped electrons stay on some of the same metals. An ionised one often settles at another site, and its main level then includes that move. Annealing, which wasn't done, would let an ionised one find lower sites and the glass close up further about it, and so raise its levels. A formation energy has the Fermi level at the conduction edge, counts O from ½O₂ and H from ½H₂ at rest, and has Kumagai and Oba's correction for a charge's images. A level (q/q′) is the Fermi level at which those charges tie. Levels are counted from the same method's conduction edge in the perfect cell, with its atoms at rest, so a negative one is in the gap and a positive one in the band. That edge is at Γ, from a 2×2×2 mesh. Electrons that spread over more than a quarter of the atoms are the band's, and give no value. Atoms' shares and charges, lengths and harmonic wavenumbers are r²SCAN's. A free energy adds the ideal gas and three modes for each atom that comes or goes, and no other change in the film's vibrations or edges. To see whether the glass itself had relaxed, each full shell's form was undone, with any missing O put back in the best of up to 25 holes. A form one hop away wasn't, and may include such a gain. It's the end of one of the lowest few hops, and others may end lower. In, Ga and Zn count as bonded to O within 2.65, 2.35 and 2.5 Å, and to H within 2.45, 2.2 and 2.25. A bond to O is broken or made if it passes that by 0.15 Å on both sides. Coordinates are in Å from the O, the vacant site, the H or the middle of two H.", "film's_making": "The film is modelled by 7 cubic, periodic and stoichiometric cells of 162 atoms, with no surface and no hydrogen of their own. A learned potential cooled each from a melt, at 10 K/ps from 1,900 to 700 K, at no pressure. 1 more of this film's cells was dropped for beginning to crystallise. r²SCAN relaxed the cells to zero pressure, though a cube keeps a shear stress of about 1 GPa, and aged them: it put a vacancy (neutral, and +2) or a proton at each O, or a hydride beside each metal atom, relaxed, undid that and relaxed again, and kept any form that was over 0.04 eV lower with no O–O or metal–metal bond. A wider search can still find lower ones. A sputtered or ALD film isn't made so, and its structure may differ.", "known_errors": "At 34 sites r²SCAN's search was repeated with twice the effort and another seed. Of their 60 forms, 49 kept their energy within 0.05 eV. Seven came out lower, by up to 0.4 eV (about 30% of r²SCAN's gap), and four higher, by up to 0.75. Forms in five compositions were relaxed again in cells eight times as large, in r²SCAN at the lower cutoff and with no new search. Some bare vacancies then gave their electrons to the band, and fell by 0.4 to 1.5 eV (30% of r²SCAN's gap or more), so the small cell can hold forms that a film wouldn't. They were all three neutral ones whose filled level lay within 0.3 eV of the conduction edge, three of 13 from there to 0.7, and seven of nine at +1 within 0.6, but none of 13 deeper forms. With electrons kept at the defect, 39 levels moved by 0.05 eV (root mean square; 4% of that gap), and 81 formation energies by 0.06, but 20 others, in which more than five atoms move over 0.5 Å, by 0.18 (15%). At the same structures, 16 r²SCAN levels differed in VASP by 0.04 eV, and 40 formation energies by 0.07 (root mean squares; 3 and 5% of the gap). From each method's conduction edge, 29 levels lay on average 0.57 eV higher in r²SCAN than in the RPA with G₀W₀'s edge, and 0.40 higher in HSE06 (19 and 14% of G₀W₀'s gap). DD-PBE0's and HISS's differed from the RPA's by 2 and 5% of it (root mean squares), though their gaps are 17% wider. Where the ionised vacancy barely stays at its site, how far it settles depends on the search. ", "lab_check": "We found no measured thermodynamic level or formation energy of this defect in an amorphous film, so those and their trends with composition are unchecked. In crystalline ZnO, each method makes the vacancy deep, with no stable +1 charge, as is observed. Its filled level's depth there was 32% (1.0 eV) less than its absorption peak's energy in HSE06, which misses our bar of 0.8 eV, and 9 to 11% less in DD-PBE0 and HISS. With no bar set, 53 neutral vacancies' filled levels in amorphous InGaZnO₄ were compared with the mean optical depths of states in two sorts of transistor, which were put down to vacancies only by comparison with DFT. On average HSE06's were 17 and 31% too shallow, DD-PBE0's 36 and 13% too deep, and HISS's within 15%. HSE06's gap of amorphous InGaZnO₄ is 21% under measured ones, and DD-PBE0's and HISS's are 8 to 9% over.", "cell": {"atoms": "In30 Ga6 Zn36 O90", "side_Å": 12.75, "film's_density_g/cm³": 6.14}, "site": "cell 4, site 115 (InGaZn2), an O that was chosen at random, apart from its cell's others", "that_O_in_the_perfect_film": {"its_metals_(and_how_many_O_each_has)": "Ga at 1.85 Å (5 O), Zn at 2.00 Å (5 O), In at 2.09 Å (5 O), Zn at 2.11 Å (4 O)", "Bader_charge_e": -1.31, "electron's_potential_energy_over_the_mean_at_O_eV": -0.22, "atoms_within_3.5_Å_xyz": "O 0.00 0.00 0.00; Ga 1.73 0.57 0.37; Zn -1.23 1.52 0.42; In -0.54 -0.49 -1.95; Zn -0.74 -0.81 1.80; O 0.69 2.29 0.96; O 2.33 -1.28 0.49; O -2.42 0.00 1.26; Zn 0.98 -2.61 -0.04; O -0.57 -2.54 -1.20; O 2.55 1.22 -1.11; O -0.42 -2.66 1.56; O -2.57 -0.43 -1.87; O 0.18 0.08 3.25; O -0.30 1.42 -3.01; O -2.02 2.54 -1.12; O 2.74 0.90 1.99"}, "cell's_gap_eV": {"r²SCAN": 1.13, "HSE06": 2.22, "DD-PBE0": 2.97, "HISS": 3.11, "HSE06, relaxed": 2.28}, "calculated_static_permittivity_in_the_correction": 13.6, "charges": [{"charge": "+2", "starting_structures": "29, of which 3 went to another place or bonding", "film's_change": {"furthest_move": "Zn by 1.08 Å", "move_over_0.5_Å": "2 Zn", "bonds_broken": "1 In–O and 1 Zn–O", "bonds_made": "2 Zn–O"}, "atoms_within_3.5_Å_xyz": "Zn -1.36 1.44 0.45; Ga 1.92 0.63 0.37; O 0.57 1.92 0.77; In -0.60 -0.49 -2.15; O 2.13 -1.17 0.50; O -2.23 -0.07 1.35; O -0.59 -2.40 -1.19; Zn 0.90 -2.63 0.04; Zn -1.01 -1.06 2.58; O -0.51 -2.59 1.54; O 2.57 1.33 -1.15; O -2.58 -0.38 -1.79; O 0.51 -0.05 3.24; O -0.27 1.45 -2.96; O -2.04 2.47 -1.09", "formation_energy_eV": {"r²SCAN": 3.45, "HSE06": 3.78, "DD-PBE0": 4.46, "HISS": 5.02, "HSE06, relaxed": 3.82}, "of_which_the_images'_correction_in_r²SCAN_eV": 0.47, "a_lower_form_one_hop_away": {"hop": "the vacancy moves", "barrier_in_r²SCAN_eV": 0.56, "formation_energy_eV": {"r²SCAN": 2.79, "HSE06": 3.01, "DD-PBE0": 3.68, "HISS": 4.05, "HSE06, relaxed": 3.06}}}, {"charge": "+1", "starting_structures": "4", "trapped_electrons": {"of_the_highest_filled_level": "In with 4 O has 21% (and gains 0.42 e), Ga with 4 O has 8% (and gains 0.17 e), Zn with 4 O has 7% (and gains 0.10 e)", "closest_of_those_metals": "In–Zn at 3.02 Å, against 3.19 in the perfect film"}, "film's_change": {"furthest_move": "Zn by 1.06 Å", "move_over_0.5_Å": "2 Zn", "bonds_broken": "1 In–O and 1 Zn–O", "bonds_made": "2 Zn–O"}, "trapped_electrons'_Kohn–Sham_level_eV": {"r²SCAN": -0.39, "HSE06": -0.91, "DD-PBE0": -1.6, "HISS": -1.44, "HSE06, relaxed": -0.93}, "formation_energy_eV": {"r²SCAN": 3.44, "HSE06": 3.57, "DD-PBE0": 3.93, "HISS": 4.5, "HSE06, relaxed": 3.6}, "of_which_the_images'_correction_in_r²SCAN_eV": 0.13}, {"charge": "0", "starting_structures": "38", "trapped_electrons": {"of_the_highest_filled_level": "In with 4 O has 18% (and gains 0.62 e), Ga with 4 O has 13% (and gains 0.40 e), Zn with 4 O has 7% (and gains 0.14 e)", "closest_of_those_metals": "In–Ga at 2.85 Å, against 3.41 in the perfect film"}, "film's_change": {"furthest_move": "Zn by 1.05 Å", "move_over_0.5_Å": "2 Zn", "bonds_broken": "1 In–O and 1 Zn–O", "bonds_made": "2 Zn–O"}, "atoms_within_3.5_Å_xyz": "Ga 1.58 0.54 0.18; In -0.38 -0.34 -1.70; Zn -1.25 1.38 0.41; O 0.57 2.16 0.84; O 2.23 -1.24 0.46; O -2.24 -0.08 1.36; Zn 0.93 -2.62 0.04; O -0.59 -2.52 -1.15; Zn -0.98 -1.03 2.56; O -0.48 -2.58 1.57; O 2.52 1.32 -1.18; O -2.45 -0.44 -1.85; O 0.55 -0.03 3.25; O -2.01 2.48 -1.11; O -0.27 1.51 -3.07; O 2.79 1.01 1.73", "trapped_electrons'_Kohn–Sham_level_eV": {"r²SCAN": -0.35, "HSE06": -0.9, "DD-PBE0": -1.58, "HISS": -1.36, "HSE06, relaxed": -1.01}, "formation_energy_eV": {"r²SCAN": 3.4, "HSE06": 3.28, "DD-PBE0": 3.31, "HISS": 3.87, "HSE06, relaxed": 3.26}, "a_lower_form_one_hop_away": {"hop": "the vacancy moves", "barrier_in_r²SCAN_eV": 1.21, "formation_energy_eV": {"r²SCAN": 3.29, "HSE06": 3.04, "DD-PBE0": 3.06, "HISS": 3.44, "HSE06, relaxed": 3.04}}}], "level_(+2/0)_from_the_conduction_edge_eV": {"r²SCAN": -0.02, "HSE06": -0.25, "DD-PBE0": -0.58, "HISS": -0.57, "HSE06, relaxed": -0.28}, "that_level_with_the_lower_forms_one_hop_away_eV": {"r²SCAN": 0.25, "HSE06": 0.02, "DD-PBE0": -0.31, "HISS": -0.31, "HSE06, relaxed": -0.01}, "stable_charge_at_the_conduction_edge,_before_any_hop": {"r²SCAN": "0", "HSE06": "0", "DD-PBE0": "0", "HISS": "0", "HSE06, relaxed": "0"}, "those_methods_agree_on_it": true, "levels_with_every_charge_at_the_chosen_site_eV": {"(+2/+1)": {"r²SCAN": -0.01, "HSE06": -0.21, "DD-PBE0": -0.53, "HISS": -0.52, "HSE06, relaxed": -0.22}, "(+1/0)": {"r²SCAN": -0.04, "HSE06": -0.3, "DD-PBE0": -0.62, "HISS": -0.62, "HSE06, relaxed": -0.33}}, "correlation_energy_U_there,_the_second_electron's_level_less_the_first's_eV": {"r²SCAN": -0.03, "HSE06": -0.09, "DD-PBE0": -0.1, "HISS": -0.1, "HSE06, relaxed": -0.11}, "repeats": [{"method": "Exact exchange with RPA correlation in our DFT code, on r²SCAN's orbitals, with a screening cutoff of 200 eV and at the same k-point and structures. The program warns of so coarse a mesh, but in one InGaZnO₄ cell a 2×2×2 one moved a level and two barriers by under 0.01 eV (about 1% of a barrier). The gap and the edge are G₀W₀'s, on r²SCAN, with a 2×2×2 mesh and a screening cutoff of 100 eV, and the images' correction is r²SCAN's.", "cell's_gap_eV": 2.54, "level_(+2/0)_from_the_conduction_edge_eV": -0.56}], "notes": ["At charge +1, in r²SCAN, the highest filled level lies over the conduction edge or within 0.6 eV of it, so in a larger cell the band may take its electrons.", "In r²SCAN and HSE06, the other charge is the stable one after that hop."], "note_on_the_runs": "A run of rough relaxations has up to four, with the time of all and the steps of the longest.", "run_times": ["rough r²SCAN relaxations of a search, in our DFT code, 23 runs (161 to 162 atoms): 60 to 409 s each on 8 vCPUs (AMD EPYC, Intel Xeon).", "relaxations with a learned potential, and not DFT, 2 runs (161 atoms): 6 s each on one shared H100.", "r²SCAN relaxation and single point, in our DFT code, 5 runs (161 to 162 atoms): 143 to 255 s each on 8 vCPUs (AMD EPYC).", "single points in HSE06, DD-PBE0, HISS, with the search for lower states, in our DFT code, 4 runs (161 to 162 atoms): 36 to 86 s each on one H200.", "HSE06 relaxation and single point, in our DFT code, 4 runs (161 to 162 atoms): 19 to 39 s each on one H200.", "rough r²SCAN relaxations of a search, in our DFT code (161 atoms): 171 s on 4 vCPUs (AMD EPYC).", "the molecule O₂ in each method, in our DFT code (2 atoms): 66 s on one H200.", "r²SCAN force constants by finite differences, in our DFT code (162 atoms): 149 s on 8 vCPUs (AMD EPYC).", "single point with r²SCAN, then GW, in our DFT code (162 atoms): 35 s on one H200.", "single point with r²SCAN, then the RPA, in our DFT code, 2 runs (161 atoms): 79 to 84 s each on one H200.", "rough r²SCAN relaxations of a search, in our DFT code (162 atoms): 12 s on one H200.", "r²SCAN relaxation and single point, in our DFT code (162 atoms): 12 s on one H200.", "single points in r²SCAN, HSE06, DD-PBE0, HISS, with the search for lower states, in our DFT code (162 atoms): 144 s on one H200.", "single points in HSE06, with the search for lower states, in our DFT code (162 atoms): 42 s on one H200."]}